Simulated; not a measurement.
{"stack_from_the_bottom_up": "Ni2Al3(11-20) | about 7.5 Cl atoms per nm² | Ni2Al3(11-20)", "subject": "The electrical resistance and the adhesion of a join that holds foreign atoms, such as an etch, a precursor or the air leaves, as at the floor of a via in a chip's wiring.", "series": ["Conductors on both sides of about 7.5 Cl atoms per nm² (what changes is the conductor)", "About 7.5 foreign atoms per nm² between two crystals of Ni2Al3(11-20) (what changes is their element)"], "method": {"structure": "Plane-wave PAW r²SCAN in our DFT code, at 0 K, with a smooth cutoff centred on 480 eV and no spin–orbit coupling. The slab has 110 atoms and 68 Å², with vacuum beyond it and a dipole correction. Its crystals share one plane lattice, at which each bulk was relaxed along the normal. Each lead's outer planes keep that bulk's spacing, and the upper ones move as one block. The rest was relaxed with 12 k-points in the plane and 0.2 eV of Gaussian smearing, without spin.", "search": "The learned potentials PET-MAD-XS and PET-MAD proposed forms, in 3,960 relaxations and short anneals. Those varied each crystal's translation and twin, the foreign atoms' places, those of a compound's unlike atoms, and the number of each lead's atoms at its face (by whole formula units), which come from or go to its bulk. The first, independent searches ended 0.42, 0.46, 0.46 and 0.50 J/m² over PET-MAD's lowest, and others went on from their forms, so a lower one may well exist. r²SCAN relaxed 14 forms, and the lowest that kept both leads' crystals whole is given. The faces, their orientation and the repeat were chosen, and the foreign atoms were kept at the join and from forming a gas's molecules, so their loss wasn't tried.", "resistance": "Landauer transmission at zero bias between two semi-infinite perfect crystals, from plane-wave PAW DFT in our DFT code, in r²SCAN, PBEsol and LAK (the meta-GGA of Lebeda, Aschebrock and Kümmel), all on one structure. The junction's potential comes from a slab of 210 atoms, with about 15 Å or more of each crystal, k-points that span 38 Å or more, a Gaussian smearing of 0.1 eV and no search for lower electronic states. Each crystal's potential comes from a bulk run of its own. The plane waves fade out smoothly around 480 eV in r²SCAN, 390 eV in PBEsol and 570 eV in LAK. The conductance per area, G, is averaged over the electrons' energies at 300 K, with the atoms at rest, and is summed over 419 inequivalent k-points in r²SCAN, which the program refined. With G₁ and G₂ the perfect crystals' ballistic conductances, the specific resistance is 1/G − (1/G₁ + 1/G₂)/2, a formula that takes the arriving electrons' directions to be randomised. 1 fΩ m² is 10⁻¹⁵ Ω m².", "adhesion": "The work of separation is the least that was found for a cut at the join, with the foreign atoms free to take any place on either face, so a fast crack may need more. The leads' atoms only relax after each such move, though that can rebuild a face. None comes from or goes to the bulk on parting, so the faces keep any vacancies of the join. The potentials relaxed 1,049 partings, and r²SCAN their best 6. Those came from two independent searches, whose works differed by 0.02 J/m² (2.4%). They tried other places for the foreign atoms only in cuts that ran among them or within about a plane of the nearest, though then from any depth, and only relaxed the other cuts. The given work takes the lower half of one of those partings and the upper half of another, which together have the stack's atoms, and need 0.02 J/m² (2%) less than any one parting on the relaxations' k-points. Those two had shared out the leads' atoms differently, so some of those may have to move along the join too. Each half keeps the stack's plane lattice, and was shaken and relaxed by r²SCAN, with no other search for reconstructions. The energies are single points with 26 k-points and 0.15 eV of smearing, extrapolated to none, each with a search for lower electronic states, which tries other magnetic orders in r²SCAN only. PBEsol and RPBE use r²SCAN's structures, scaled evenly to their own mean volume of the two leads."}, "checks_and_errors": {"resistance": "This method missed its lab check. On sharp joins of 27 pairs of elemental metals, the main method differed from the resistances measured in cold, mostly sputtered multilayers by a factor of 1.8 on average, with 16 too high, and several off by over threefold. A magnet counted by a quarter of the sum of its two spins' resistances. Without the 4 pairs that mix most in those samples the mean factor was 1.6. Where two pairs' measurements differ by over 75%, it ordered them rightly 83% of the time. Through a layer of h-BN it was many orders of magnitude under the one measurement, whose transferred sheet may not have been in clean contact. We found no usable measurement for a conducting liner, a residue or a compound's join. As a second code, SIESTA with TBtrans repeated 88 of our smaller junctions in PBEsol, on the same structures and by the same formula. Of those, 53 had a liner or residue, and 81 were drawn at random. It gave no result on 2 more. It hadn't finished 2 more. Our DFT code's whole resistance differed from SIESTA's by a median 1.9%, and by at most 17%.", "adhesion": "Works of adhesion missed our lab check, on 12 similar pairs, nearly all with Cu. Clean cells at 0 K differed from the measurements, most of which were made hot, by 99% of their size on average (10 too high).", "our_tests_of_these_stacks": "In 12 stacks, longer leads with refined k-points moved the resistance by under 4%, but by 9% through graphene. In eight, denser k-points moved the work by under 1%. The structure is far less sure. Nearly tied forms have differed twofold in resistance. In ten such joins a repeat of 1.6 to 2 times the area, with nearly the same amount, changed the resistance by a median 11% and by up to 33%. It changed the work by a median 11% and by up to 43%, except that the weakest join's doubled. Those changes include any misses of the searches. In 12 drawn at random, a search of twice the effort from another seed ended over 0.01 J/m² lower twice and higher twice, by up to 0.09 J/m² (about 4% of a typical work). ", "limits": "A join with foreign atoms is in the lowest form that was found with the conductors' faces free to rearrange, and not as a process would leave it. Leads of one conductor are aligned or twinned, so their clean join has no ordinary grain boundary and little or no resistance, whereas two conductors' has its own. The repeat is too small for wide islands. Semilocal functionals can make an oxide or a halide conduct too well."}, "layers_in_r²SCAN": {"lower Ni2Al3": {"crystal": "D513", "surface_cells": 2, "principal_strains_in_the_plane_percent": [0.0, 0.0], "strain_along_the_normal_percent": 0.0}, "Cl": {"atoms": {"Cl": 5}, "atoms_per_nm2": 7.4, "range_of_their_heights_A": 2.74}, "upper Ni2Al3": {"crystal": "D513", "surface_cells": 2, "principal_strains_in_the_plane_percent": [0.0, 0.0], "strain_along_the_normal_percent": 0.0, "least_angle_between_its_closest_rows_and_those_of_the_crystal_below_deg": 0}, "the_conductor's_atoms_at_the_join_beyond_two_perfect_faces": 5}, "resistance": {"by_method": {"r²SCAN": {"specific_resistance_fOhm_m2": 3.96, "conductance_per_fOhm_m2": 0.1744, "perfect_crystal's_ballistic_conductance_per_fOhm_m2": 0.564, "percent_of_channels_reflected": 69.1, "program's_estimate_of_the_k_sum's_error_in_the_conductance_percent": 0.8}, "PBEsol": {"specific_resistance_fOhm_m2": 3.42, "conductance_per_fOhm_m2": 0.1956, "perfect_crystal's_ballistic_conductance_per_fOhm_m2": 0.592, "percent_of_channels_reflected": 67.0, "change_in_the_resistance_on_every_other_k_point_percent": 5.8}, "LAK": {"specific_resistance_fOhm_m2": 4.33, "conductance_per_fOhm_m2": 0.1626, "perfect_crystal's_ballistic_conductance_per_fOhm_m2": 0.55, "percent_of_channels_reflected": 70.4, "change_in_the_resistance_on_every_other_k_point_percent": 4.9}}, "range_across_methods_as_percent_of_their_mean": 23.2, "what_it_adds_to_a_via_of_10_by_10_nm_in_r²SCAN_ohm": 39.6}, "adhesion": {"the weakest cut": {"Cl_atoms_on_each_half": {"lower": 3, "upper": 2}, "outer_layers_of_each_relaxed_half_ending_at_its_face": {"lower": "6 Al + 4 Ni / 2 Al + 1 Cl / 2 Cl", "upper": "6 Al + 3 Ni / 1 Al + 1 Cl / 1 Cl"}, "work_functions_of_the_parted_faces_in_r²SCAN_eV": {"lower half": 5.32, "upper half": 5.01}}}, "other_low_forms": [{"r²SCAN_energy_over_the_given_form_J_m2": 0.005, "r²SCAN_specific_resistance_fOhm_m2": 4.29}, {"r²SCAN_energy_over_the_given_form_J_m2": 0.006, "r²SCAN_specific_resistance_fOhm_m2": 4.14}], "with_copper_for_comparison": {"Cu(111) | about 7.5 Cl atoms per nm² | Cu(111)": {"specific_resistance_fOhm_m2": {"r²SCAN": 3.69, "PBEsol": 2.92, "LAK": 4.34}}}, "bonds_and_charges_in_r²SCAN": {"Cl": {"its_atoms": {"Cl": {"atoms": 5, "mean_bader_charge_e": -0.95}}, "their_neighbours": {"Cl-Al": {"shortest_A": 2.25, "within_2.68_A": {"for_each_atom": 2.4, "mean_A": 2.39}}, "Cl-Cl": {"shortest_A": 2.79}, "Cl-Ni": {"shortest_A": 3.08}}, "the_leads'_atoms_within_its_range_of_heights": {"Al": {"atoms": 3, "mean_bader_charge_e": 1.52}}, "the_leads'_atoms_that_it_touches_beyond_that_range": {"Al": {"atoms": 10, "mean_bader_charge_e": 1.77}}}, "the leads' deeper relaxed planes": {"lower Ni2Al3": {"Ni": {"atoms": 9, "mean_bader_charge_e": -2.56}, "Al": {"atoms": 12, "mean_bader_charge_e": 1.85}}, "upper Ni2Al3": {"Ni": {"atoms": 10, "mean_bader_charge_e": -2.48}, "Al": {"atoms": 12, "mean_bader_charge_e": 1.84}}}, "net_bader_charge_e_per_nm2": {"Cl": -7.0}}, "notes": ["From the bottom up, the repeat's layers of atoms around the Cl are 6 Al + 5 Ni / 6 Al + 4 Ni / 1 Cl / 3 Al + 2 Cl / 2 Cl / 6 Al + 3 Ni / 6 Al + 6 Ni, with 2.0, 1.0, 1.4, 1.2, 1.0 and 2.1 Å between their mean heights. The plane there that the fewest bonds between the leads' atoms cross has 31% as many as in the lower crystal, counting a bond as fading from 2.5 to 2.79 Å.", "On parting, 1 Al of the leads moved by over 1 Å (up to 3.0), and the work includes whatever that rebuilding gains."], "structure": {"about": "The relaxed slab. Its first 20 atoms and its next 20 are perfect crystal, which the lower and the upper lead continue.", "cell_A": [[8.4749, 0.0, 0.0], [2.8852, 7.9687, 0.0], [0.0, 0.0, 37.0]], "atoms_A": [["Ni", 2.302, 0.746, 8.503], ["Ni", 7.982, 4.73, 8.503], ["Ni", 9.058, 7.223, 8.503], ["Ni", 3.378, 3.239, 8.503], ["Al", 6.591, 6.714, 8.503], ["Al", 9.385, 2.729, 8.503], ["Al", 4.77, 1.255, 8.503], ["Al", 1.975, 5.239, 8.503], ["Al", 0.0, 0.0, 8.503], ["Al", 5.68, 3.984, 8.503], ["Ni", 10.822, 6.722, 6.5], ["Ni", 5.142, 2.738, 6.5], ["Ni", 6.218, 5.231, 6.5], ["Ni", 0.538, 1.246, 6.5], ["Al", 3.751, 4.721, 6.5], ["Al", 6.545, 0.737, 6.5], ["Al", 4.815, 7.232, 6.5], ["Al", 7.61, 3.247, 6.5], ["Al", 8.52, 5.976, 6.5], ["Al", 2.84, 1.992, 6.5], ["Al", 6.458, 6.645, 25.11], ["Al", 9.252, 2.66, 25.11], ["Al", 11.227, 7.9, 25.11], ["Al", 5.547, 3.916, 25.11], ["Al", 10.163, 5.39, 25.11], ["Al", 4.483, 1.405, 25.11], ["Ni", 4.156, 5.899, 25.11], ["Ni", 6.951, 1.915, 25.11], ["Ni", 8.759, 7.39, 25.11], ["Ni", 3.079, 3.406, 25.11], ["Al", 6.412, 0.668, 27.113], ["Al", 3.618, 4.653, 27.113], ["Al", 2.707, 1.923, 27.113], ["Al", 8.387, 5.908, 27.113], ["Al", 4.528, 7.382, 27.113], ["Al", 7.323, 3.398, 27.113], ["Ni", 6.996, 7.891, 27.113], ["Ni", 9.791, 3.907, 27.113], ["Ni", 8.714, 1.414, 27.113], ["Ni", 5.919, 5.398, 27.113], ["Ni", 4.326, 5.938, 12.412], ["Ni", 5.139, 2.659, 14.689], ["Ni", 6.203, 5.292, 14.702], ["Ni", 0.525, 1.293, 14.396], ["Al", 3.896, 4.648, 14.394], ["Al", 6.653, 0.724, 14.436], ["Al", 4.814, 7.301, 14.479], ["Al", 7.544, 3.225, 14.422], ["Al", 8.521, 5.98, 14.503], ["Al", 2.867, 1.964, 14.473], ["Ni", 8.025, 4.741, 12.532], ["Ni", 2.299, 0.706, 12.493], ["Ni", 3.403, 3.297, 12.502], ["Ni", 9.005, 7.227, 12.516], ["Al", 9.406, 2.732, 12.523], ["Al", 6.632, 6.712, 12.5], ["Al", 1.931, 5.228, 12.356], ["Al", 4.772, 1.284, 12.49], ["Al", 5.757, 3.901, 12.537], ["Al", 11.322, 7.923, 12.576], ["Ni", 5.152, 2.725, 10.504], ["Ni", 10.846, 6.727, 10.513], ["Ni", 0.524, 1.255, 10.521], ["Ni", 6.19, 5.23, 10.546], ["Al", 6.552, 0.743, 10.517], ["Al", 3.765, 4.691, 10.402], ["Al", 7.62, 3.253, 10.509], ["Al", 4.836, 7.279, 10.439], ["Al", 2.837, 1.998, 10.507], ["Al", 8.488, 6.013, 10.48], ["Al", 6.449, 0.644, 19.089], ["Al", 3.67, 4.631, 19.13], ["Al", 8.238, 5.962, 19.185], ["Ni", 2.131, 0.656, 21.109], ["Ni", 7.88, 4.653, 21.198], ["Al", 9.25, 2.658, 21.007], ["Al", 6.442, 6.646, 21.04], ["Al", 5.484, 3.941, 21.149], ["Al", 11.157, 7.903, 21.218], ["Al", 4.54, 1.364, 21.126], ["Al", 10.23, 5.377, 21.226], ["Ni", 6.926, 1.957, 21.029], ["Ni", 4.128, 5.976, 21.048], ["Ni", 3.11, 3.334, 21.057], ["Ni", 8.784, 7.327, 21.064], ["Al", 3.641, 4.625, 23.111], ["Al", 6.392, 0.692, 23.11], ["Al", 8.388, 5.948, 23.193], ["Al", 2.724, 1.959, 23.15], ["Al", 7.303, 3.345, 23.166], ["Al", 4.526, 7.345, 23.176], ["Ni", 9.765, 3.904, 23.094], ["Ni", 6.961, 7.898, 23.059], ["Ni", 5.954, 5.389, 23.059], ["Ni", 8.742, 1.41, 23.089], ["Cl", 10.08, 5.108, 18.212], ["Al", 4.595, 7.339, 19.069], ["Al", 5.659, 3.945, 16.78], ["Al", 6.573, 6.642, 16.761], ["Ni", 4.361, -0.004, 14.747], ["Ni", 5.025, 2.631, 18.956], ["Cl", 2.06, 5.381, 15.475], ["Al", 4.548, 1.377, 16.794], ["Ni", 5.883, 5.373, 18.795], ["Al", 2.745, 1.936, 19.126], ["Ni", 7.035, 7.95, 18.83], ["Al", 7.276, 3.402, 19.179], ["Cl", 8.318, 0.028, 17.78], ["Cl", 2.15, 2.214, 16.84], ["Cl", 7.953, 3.111, 17.011]]}, "run_times": ["r²SCAN relaxation of a bulk crystal, in our DFT code (5 atoms): 31 s on 16 vCPUs (AMD EPYC).", "r²SCAN relaxation of the bulk crystals on their common plane lattice, in our DFT code (5 atoms): 58 s on 16 vCPUs (Intel Xeon).", "search for the stack's forms with the learned potentials PET-MAD-XS and PET-MAD, 13 runs (100 to 115 atoms): 1,324 to 7,113 s each on 16 vCPUs (AMD EPYC, Intel Xeon).", "r²SCAN relaxation of the stack, in our DFT code, 14 runs (100 to 115 atoms): 212 to 686 s each on 16 vCPUs (AMD EPYC, Intel Xeon).", "r²SCAN single point of a strained bulk crystal, in our DFT code (5 atoms): 72 s on 16 vCPUs (Intel Xeon).", "r²SCAN single point, in our DFT code, 3 runs (110 atoms): 42 to 46 s each on one H100.", "search for the weakest cut with the learned potentials PET-MAD-XS and PET-MAD, 2 runs (110 atoms): 365 to 529 s each on 16 vCPUs (AMD EPYC).", "r²SCAN relaxation of one of the parted halves, in our DFT code, 12 runs (52 to 58 atoms): 59 to 291 s each on 16 vCPUs (AMD EPYC, Intel Xeon).", "r²SCAN single point, in our DFT code, 2 runs (54 to 56 atoms): 364 to 368 s each on 16 vCPUs (AMD EPYC).", "PBEsol relaxation of a bulk crystal, in our DFT code (5 atoms): 36 s on 16 vCPUs (Intel Xeon).", "PBEsol single point, in our DFT code, 2 runs (54 to 56 atoms): 203 to 212 s each on 16 vCPUs (AMD EPYC).", "RPBE relaxation of a bulk crystal, in our DFT code (5 atoms): 56 s on 16 vCPUs (Intel Xeon).", "RPBE single point, in our DFT code, 2 runs (54 to 56 atoms): 199 to 202 s each on 16 vCPUs (AMD EPYC).", "r²SCAN relaxation of one of the parted halves, in our DFT code (54 atoms): 17 s on one H100.", "PBEsol single point, in our DFT code (110 atoms): 21 s on one H100.", "RPBE single point, in our DFT code (110 atoms): 21 s on one H100.", "r²SCAN transmission in our DFT code, 4 runs (210 atoms): 68 to 188 s each on one H100.", "PBEsol transmission in our DFT code (210 atoms): 62 s on one H100.", "LAK transmission in our DFT code (210 atoms): 125 s on one H100."]}